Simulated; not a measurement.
{"formula": "RbAlTi3O8", "space_group": "Cm", "property": "Bader charges", "method": {"name": "r²SCAN, with Bader's analysis of the density", "program": "our DFT code", "known_error": "In our tests on over 100 crystals, our DFT code's and VASP's mean charges of an element differed by 0.01 e in the median, and by about 0.3 e at most, in perchlorates, where our DFT code's match a calculation with all the electrons."}, "notes": ["Sites are numbered by element in the order of the structure's list, and are given only where an element's atoms differ by 0.05 e or more.", "A Bader charge is not an oxidation state: in a salt it's usually smaller, and in an alloy it also counts how the atoms share the space.", "Our own script averages the atoms' charges, and gives any maximum of the density on a bond between two like atoms of a non-metal or metalloid to those atoms.", "The remaining notes are on the crystal's structure and ground state.", "In a wide-gap oxide of Ti, V, Nb, Ta, Mo or W, the gap in r²SCAN is typically 0 to 15% below the measured edge of absorption, by our tests."], "structure": {"cell": {"a": 14.151, "b": 2.962, "c": 10.015, "beta": 134.81}, "sites": [["Rb", "2a", 0, 0, 0], ["Al", "2a", 0.1464, 0, 0.8112], ["Ti", "2a", 0.3352, 0, 0.4891], ["Ti", "2a", 0.6585, 0, 0.5168], ["Ti", "2a", 0.8345, 0, 0.164], ["O", "2a", 0.0359, 0, 0.3675], ["O", "2a", 0.292, 0, 0.6401], ["O", "2a", 0.3276, 0, 0.2872], ["O", "2a", 0.3372, 0, 0.0386], ["O", "2a", 0.6506, 0, 0.9427], ["O", "2a", 0.6593, 0, 0.7024], ["O", "2a", 0.7058, 0, 0.3624], ["O", "2a", 0.9607, 0, 0.6266]], "relaxed_in": "r²SCAN", "starting_structure": "a calculated one from the Materials Project"}, "values": {"mean_charges_e": {"Rb": 0.88, "Al": 2.59, "Ti": 2.35, "O": -1.31}, "charges_of_unlike_sites_e": {"O1": -1.23, "O2": -1.24, "O3": -1.24, "O4": -1.34, "O5": -1.44, "O6": -1.43, "O7": -1.24, "O8": -1.34}, "mean_basin_volumes_Å3": {"Rb": 21.3, "Al": 3.3, "Ti": 6.8, "O": 13.0}}, "ground_state": {"method": "r²SCAN", "program": "our DFT code", "energy_above_hull_meV_per_atom": 21, "magnetic_order": "none"}, "notes_on_the_results": {"notes": ["The remaining notes are on the crystal's structure and ground state.", "The crystal's relaxation began in space group P1 with 13 atoms in the primitive cell, and ended within 0.03 Å of the higher symmetry of space group Cm."]}, "run_times": {"this_property": ["Our DFT code, r²SCAN single point with Bader charges (13 atoms, 312 k-points): 21 s on 16 vCPUs (Intel Xeon)."]}}